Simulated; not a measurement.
{"formula": "TaCoRuGa", "space_group": "F-43m", "property": "Mössbauer parameters", "of": {"nucleus": "99Ru"}, "method": {"name": "r²SCAN", "program": "dft", "known_error": "In our tests its isomer shifts missed 11 measured ones by 0.06 mm/s on average, of a range of 1.9."}, "notes": ["The parameters are for atoms at rest. Velocities are for the γ ray of 89.4 keV. The coupling is eQVzz, for the excited level's tabulated quadrupole moment Q of +231 mb (Stone, IAEA, INDC(NDS)-0833, 2021).", "The hyperfine field rests on the calculated magnetic order, leaves out its orbital and dipolar parts, which can be as large, and isn't given as a value. In our tests on two oxides, with parallel spins, it was 0.9 and 2.9 times the measured one.", "The isomer shift is against Ru metal, from the density at the nucleus by a straight line that is fitted to the measured shifts of 11 sites. Four of those are complex ions, which we calculated in salts of our own choice. We haven't compared this nucleus's calculated couplings with measured ones.", "Spin–orbit coupling is left out, which can move the gradients at and beside Ta. In our tests it moved some heavy elements' by next to nothing, and Bi's in Bi₂Se₃ by over half.", "The gradients are those of the magnetic state, whose order, uneven filling of the orbitals or slight distortion can give a site a gradient or an asymmetry that the structure's symmetry forbids.", "The remaining notes are on the crystal's structure and ground state.", "r²SCAN puts the magnetic metals Cr, Fe and Co too low in energy beside many of their compounds, so one that has been made can seem unstable, most of all where that element is among its competing phases.", "r²SCAN can give a metal moments that are too large, or that the real one lacks, and can choose the wrong order."], "values": {"sites": {"Ru": {"isomer_shift_mm_per_s": -0.15, "quadrupole_coupling_mm_per_s": -0.04, "Vzz_1e21_V_per_m2": -0.55, "asymmetry": 0, "Vzz_axis": "along ⟨100⟩", "contact_hyperfine_field_T": null}}}, "structure": {"cell": {"a": 6.06}, "sites": [["Ta", "4a", 0, 0, 0], ["Co", "4c", 0.25, 0.25, 0.25], ["Ru", "4d", 0.75, 0.75, 0.75], ["Ga", "4b", 0.5, 0.5, 0.5]], "relaxed_in": "r²SCAN", "starting_structure": "a calculated one from the Open Quantum Materials Database"}, "ground_state": {"method": "r²SCAN", "program": "dft", "energy_above_hull_meV_per_atom": 76, "magnetic_order": "antiferromagnetic"}, "notes_on_the_results": {"notes": ["At Ru the calculation gives a contact hyperfine field of size 2.8 T.", "By Löwdin's projections, Ru's d orbitals hold 7.47 electrons, and dxy + dx²−y² − (dxz + dyz)/2 − dz² is −0.01, with z along the axis of Vzz. These counts move charge from anions to cations, so they compare only between sites with like neighbours, and to about 0.03 electron. A positive imbalance makes Vzz more positive, but uneven p orbitals, which aren't counted, often outweigh it.", "The structure's symmetry would allow no gradient at Ru, but the magnetic order, or a distortion too slight to be shown, breaks that symmetry."]}, "run_times": {"this_property": ["r²SCAN single point with electric field gradients, 2 runs (8 atoms, spin-polarised): 58 s (1,694 k-points) and 1.7 min (3,528 k-points) on 16 vCPUs (AMD EPYC).", "r²SCAN single point (8 atoms, 768 k-points, spin-polarised): 2.1 min on 4 vCPUs (AMD EPYC).", "Together these used 51 vCPU-minutes."]}}